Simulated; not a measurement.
{"formula": "ZrTi3Nb3", "space_group": "P2_1/m", "property": "electric field gradients and quadrupole couplings", "method": {"name": "r²SCAN", "program": "dft", "known_error": "In our tests on 74 crystals, none a known magnet or with a U, 83 quadrupole couplings lay typically 10% from the measured ones, but small ones can be far off, and in four salts with nearly degenerate d orbitals Fe's Mössbauer splittings were mostly 1.6 to 3 times too large."}, "notes": ["The gradients are for atoms at rest. Vzz is the tensor's principal value of largest size. A coupling is the size of eQVzz/h, for the isotope's tabulated quadrupole moment Q (Stone, IAEA, INDC(NDS)-0833, 2021). A site's number counts its element's sites in the structure's order.", "The gradients are those of the magnetic state, whose order, uneven filling of the orbitals or slight distortion can give a site a gradient or an asymmetry that the structure's symmetry forbids. Where it makes a site's atoms differ, the largest is given. An NQR line leaves out the hyperfine field of that order, which would split it."], "caution": "Some of these results are doubtful; see the notes after them.", "structure": {"cell": {"a": 7.281, "b": 4.765, "c": 8.127, "beta": 114.04}, "sites": [["Zr", "2e", 0.1434, 0.25, 0.4767], ["Ti", "2e", 0.286, 0.25, 0.191], ["Ti", "2e", 0.4257, 0.25, 0.9], ["Ti", "2e", 0.8615, 0.25, 0.0394], ["Nb", "2e", 0.5739, 0.25, 0.597], ["Nb", "2e", 0.6882, 0.25, 0.2837], ["Nb", "2e", 0.9745, 0.25, 0.7609]], "relaxed_in": "r²SCAN", "starting_structure": "a calculated one from the Alexandria database"}, "values": {"sites": {"Zr": {"Vzz_1e21_V_per_m2": -3.62, "asymmetry": 0.11, "isotope": "91Zr", "quadrupole_coupling_size_MHz": 15.4, "highest_NQR_line_MHz": 4.61}, "Ti1": {"Vzz_1e21_V_per_m2": -1.14, "asymmetry": 0.35, "isotope": "49Ti", "quadrupole_coupling_size_MHz": 6.79, "highest_NQR_line_MHz": 1.44}, "Ti2": {"Vzz_1e21_V_per_m2": -1.14, "asymmetry": 0.56, "isotope": "49Ti", "quadrupole_coupling_size_MHz": 6.81, "highest_NQR_line_MHz": 1.41}, "Ti3": {"Vzz_1e21_V_per_m2": 0.7, "asymmetry": 0.92, "isotope": "49Ti", "quadrupole_coupling_size_MHz": 4.18, "highest_NQR_line_MHz": 0.816}, "Nb1": {"Vzz_1e21_V_per_m2": 7.42, "asymmetry": 0.41, "Vzz_axis": "along its bonds to Nb and Zr", "isotope": "93Nb", "quadrupole_coupling_size_MHz": 57.4, "highest_NQR_line_MHz": 9.44}, "Nb2": {"Vzz_1e21_V_per_m2": -2.42, "asymmetry": 0.96, "Vzz_axis": "along its bonds to Nb and Ti", "isotope": "93Nb", "quadrupole_coupling_size_MHz": 18.7, "highest_NQR_line_MHz": 2.88}, "Nb3": {"Vzz_1e21_V_per_m2": 3.9, "asymmetry": 0.4, "Vzz_axis": "towards a neighbouring Ti", "isotope": "93Nb", "quadrupole_coupling_size_MHz": 30.2, "highest_NQR_line_MHz": 4.96}}}, "ground_state": {"method": "r²SCAN", "program": "dft", "energy_above_hull_meV_per_atom": 84, "magnetic_order": "antiferromagnetic"}, "notes_on_the_results": {"notes": ["By Löwdin's projections, Nb1's d orbitals hold 4.50 electrons, and dxy + dx²−y² − (dxz + dyz)/2 − dz² is −0.12, with z along the axis of Vzz; Nb2's d orbitals hold 4.61 electrons, and dxy + dx²−y² − (dxz + dyz)/2 − dz² is +0.06, with z along the axis of Vzz; Nb3's d orbitals hold 4.58 electrons, and dxy + dx²−y² − (dxz + dyz)/2 − dz² is −0.05, with z along the axis of Vzz. These counts move charge from anions to cations, so they compare only between sites with like neighbours, and to about 0.03 electron. A positive imbalance makes Vzz more positive, but uneven p orbitals, which aren't counted, often outweigh it.", "At Zr, Ti1, Ti2 and Ti3, a coarser mesh of k-points may change the gradient by up to a quarter, or by 0.04 × 10²¹ V/m² where it is small.", "Where the asymmetry is near 1, Vzz's sign and axis say little.", "The remaining notes are on the crystal's structure and ground state.", "DFT often gives a metal weak moments that the real one lacks, so this one's may not be real."]}, "run_times": {"this_property": ["r²SCAN single point with electric field gradients, 2 runs (14 atoms, spin-polarised): 5.0 min (378 k-points) and 7.2 min (770 k-points) on 16 vCPUs (AMD EPYC).", "r²SCAN single point (14 atoms, 378 k-points, spin-polarised): 4.6 min on 16 vCPUs (AMD EPYC).", "Together these used 4.5 vCPU-hours."]}}